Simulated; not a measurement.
{"formula": "HfSnS3", "space_group": "Pnma", "property": "point defect", "of": {"defect": "Hf on Sn's site"}, "method": {"name": "DD-RSH-CAM supercell at one k-point, with the atoms held where r²SCAN+rVV10 left them after a search in PBEsol, and corrected for its size", "program": "VASP 6.6.1, with our DFT code for the band gap and the permittivities, and pydefect 0.10.1 for the correction"}, "notes": ["Charges from +2 to −2 were calculated, in a supercell of 60 atoms whose images lie 9.9 Å apart. There, at one mean-value k-point, away from Γ, VASP relaxed 20 defect structures with PBEsol, and then, with r²SCAN+rVV10, the best at each charge that the defect held. A relaxation stops, often at its first step in the second functional, once it is predicted to gain under 4 meV more in the first or 8 meV in the second, and that gain is counted. One that runs out of steps may have up to 50 meV left. The size correction (after Kumagai and Oba) uses a static permittivity of 15 to 28 by axis.", "The remaining notes are on the crystal's structure and ground state.", "The gap in r²SCAN+rVV10 is typically 20 to 30% too narrow, by our tests."], "caution": "Some of these results are doubtful; see the notes after them.", "structure": {"cell": {"a": 9.232, "b": 3.694, "c": 13.888}, "sites": [["Hf", "4c", 0.1604, 0.25, 0.0498], ["Sn", "4c", 0.0439, 0.25, 0.6712], ["S", "4c", 0.0142, 0.25, 0.8933], ["S", "4c", 0.1723, 0.25, 0.4942], ["S", "4c", 0.2691, 0.25, 0.2158]], "relaxed_in": "r²SCAN+rVV10", "starting_structure": "a measured one from the Crystallography Open Database"}, "values": {"stable_charges": null, "transition_levels": null}, "ground_state": {"method": "r²SCAN+rVV10", "program": "our DFT code", "energy_above_hull_meV_per_atom": 0, "magnetic_order": "none"}, "notes_on_the_results": {"notes": ["VASP then ran DD-RSH-CAM on five of the defect's structures and on the perfect cell, with the atoms held. Those are the states that were stable in r²SCAN or might become so, with any other spin that lay lowest in PBEsol but that neither of the two could hold, and the hybrid hasn't tested any other charge. The valence-band top is the perfect cell's highest level, moved by r²SCAN's step from its k-point to the true top, and the gap of 1.8 eV is DD-RSH-CAM's by our DFT code. These values leave out spin–orbit coupling, which hardly changes the ground state's gap. DD-RSH-CAM's share of exact exchange falls from 100% at short range to 13% at long range, which is the inverse of the crystal's electronic permittivity, and is half way between at 0.4 Å. Where a band edge is made of d levels whose shell isn't full, DD-RSH-CAM's gap can be far too wide: by 1 to 3 eV in the monoxides from MnO to NiO (Liu et al., 2020, J. Phys.: Condens. Matter 32, 015502). In our tests it is 0.7 eV too wide in TiO₂, whose shell is empty, and in LiCoO₂, whose cobalt has no moment, it is 6.5 eV where HSE06 gives 4.2.", "Its levels in DD-RSH-CAM aren't settled, since at a charge of −1 a carrier has a wide orbital, which in so small a cell gains up to 0.2 eV too much by exchange with itself.", "Counting from the valence-band top, the study from r²SCAN+rVV10's energies, in HSE06's gap of 1.7 eV, has (+2/+1) at 1.25 eV; (+1/0) not settled. That puts (+2/+1) 0.42 eV below HSE06's conduction-band bottom. That study's energy at a charge of +1 isn't plain r²SCAN's, whose self-interaction tends to spread a carrier. The trapped electron's energy is taken from its orbital, as calculated in the same structure without that carrier. Not all of that study's levels are settled.", "These further numbers aren't settled. By DD-RSH-CAM's own states, at +2, +1, 0 and −1, (+2/+1) lies 0.54 eV below the conduction-band bottom, (+1/0) lies 0.35 eV below the conduction-band bottom and (0/−1) lies 0.01 eV below the conduction-band bottom. The energy of so spread an electron depends on the cell. At its one k-point, the perfect crystal's lowest empty level lies 0.41 eV above the conduction-band bottom, and the electron gains up to 0.20 eV by exchange with itself."], "on_the_method": {"known_error": "This sort of defect wasn't checked systematically, but donors' levels deeper than 0.1 eV were 0.4 eV from measured ones on average, and anion vacancies' 0.2 eV."}}, "run_times": {"this_property": ["Our DFT code, r²SCAN DFPT permittivity and Born charges with their ground state (20 atoms, 60 k-points, further k-points of its own for the field's response): 2.6 min on 16 vCPUs (AMD EPYC).", "Our DFT code, RPA@r²SCAN dielectric matrix at one q-point with its ground state (20 atoms, 3 k-points, 1,976 empty bands, 150 eV screening cutoff): 2.3 min on 16 vCPUs (Intel Xeon).", "Our DFT code, DD-RSH-CAM single point (20 atoms, 32 k-points): 3.3 min on 32 vCPUs (Intel Xeon).", "Our DFT code, DD-RSH-CAM's screened stand-in single point with band energies (20 atoms, 32 k-points, bands at 4 k-points): 4.3 min on 32 vCPUs (Intel Xeon).", "Our DFT code, r²SCAN single point, 2 runs (20 atoms): 7 s (20 k-points) and 30 s (84 k-points) on 4 vCPUs (AMD EPYC).", "Our DFT code, r²SCAN single point with band energies, 2 runs (20 atoms, 20 k-points): 11 s (bands at 20 k-points) and 14 s (bands at 92 k-points) on 16 vCPUs (AMD EPYC).", "Our DFT code, HSE06 single point with band energies (20 atoms, 32 k-points, bands at 4 k-points): 3.8 min on 32 vCPUs (AMD EPYC).", "Our DFT code, r²SCAN single point with band energies (20 atoms, 48 k-points, bands at 4 k-points): 32 s on 4 vCPUs (AMD EPYC).", "Our DFT code, r²SCAN DFPT Γ-point phonons, permittivity and Born charges with their ground state (20 atoms, 60 k-points, further k-points of its own for the field's response): 3.5 min on 16 vCPUs (AMD EPYC).", "pydefect, finite-size charge corrections, 24 runs: 2 to 3 s each on 4 vCPUs, summing to 52 s.", "Its runs, timed or not, include those on the perfect crystal, and the semilocal search for the defect's structures."]}}